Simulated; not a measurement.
{"formula": "Cd4SeS3", "space_group": "R3m", "property": "point defect", "of": {"defect": "N on Se's site"}, "method": {"name": "r²SCAN+rVV10 supercell at one k-point, searched from several starting structures in PBEsol, corrected for its size, and set against HSE06's band edges", "program": "VASP 6.6.1, with our DFT code for the band edges and the permittivity, and pydefect 0.10.1 for the correction", "known_error": "Twenty-four acceptors' levels were 0.26 eV from measured ones on average, and mostly too deep, and localised holes were up to 0.8 eV too deep; formation energies were 0.5 eV off for Schottky and Frenkel pairs, nearly all in halides, and a like calculation of neutral oxygen vacancies was 0.8 eV off."}, "notes": ["Charges from +3 to −1 were calculated, in a supercell of 56 atoms whose images lie 11.1 Å apart. There, at one mean-value k-point, away from Γ, VASP relaxed 13 defect structures with PBEsol, and then, with r²SCAN+rVV10, the best at each charge that the defect held. A relaxation stops, often at its first step in the second functional, once it is predicted to gain under 4 meV more in the first or 8 meV in the second, and that gain is counted. One that runs out of steps may have up to 50 meV left. The size correction (after Kumagai and Oba) uses a static permittivity of 9.2.", "N₂ is taken as no richer than at 1000 K and 1 bar, and all else is at 0 K.", "Only the nearest neighbours are listed, so longer bonds may be left out.", "The remaining notes are on the crystal's structure and ground state.", "The gap in r²SCAN+rVV10 is typically 20 to 30% too narrow, by our tests."], "caution": "Some of these results are doubtful; see the notes after them.", "values": {"host_band_gap_eV": 1.71, "stable_charges": [0, -1], "further_charges_may_be_stable": true, "transition_levels": [{"charges": "0/-1", "above_valence_band_eV": 0.53, "below_conduction_band_eV": 1.18}], "formation_energy_with_fermi_level_at_valence_band_top_eV": {"+1": 3.98, "0": 3.08, "-1": 3.62}, "formation_energy_with_fermi_level_in_mid_gap_eV": 2.76, "growth_for_these_energies": {"favours_the_defect": "most", "chemical_potentials_from_elements_at_0_K_eV": {"N": -1.03, "Se": -1.45}, "in_equilibrium_with": ["the phases into which the crystal would decompose, in its place", "elemental Cd", "N₂ gas at 1000 K and 1 bar", "solid CdS from the Materials Project"]}, "unpaired_electrons": {"0": 1, "-1": 0}}, "structure": {"cell": {"a": 4.179, "c": 40.993}, "sites": [["Cd", "3a", 0, 0, 0], ["Cd", "3a", 0, 0, 0.2447], ["Cd", "3a", 0, 0, 0.4964], ["Cd", "3a", 0, 0, 0.7481], ["Se", "3a", 0, 0, 0.3091], ["S", "3a", 0, 0, 0.0617], ["S", "3a", 0, 0, 0.5582], ["S", "3a", 0, 0, 0.8099]], "relaxed_in": "r²SCAN+rVV10", "starting_structure": "a calculated one from the Alexandria database"}, "ground_state": {"method": "r²SCAN+rVV10", "program": "our DFT code", "energy_above_hull_meV_per_atom": 7, "magnetic_order": "none"}, "notes_on_the_results": {"notes": ["Aligned by the mean electrostatic potential, HSE06's valence-band top lies 0.31 eV below r²SCAN+rVV10's, and its conduction-band bottom 0.26 eV above r²SCAN+rVV10's, whose gap is 1.15 eV with the supercell's settings. Unless it is said below, a deep level stays put while those edges move, so its depth changes by that edge's shift.", "At the level (0/−1) the hole is localised on a single N (one with 4 Cd neighbours), though it is at the point of spreading. Its energy is taken from the orbital that it empties, in the distorted cell with that orbital filled, since r²SCAN would spread it out, and moves with the valence-band top from r²SCAN to HSE06. In our tests holes that spread this far over their neighbours came out 0.2 to 0.3 eV too deep in a cell of the usual size. It isn't known whether the defect can turn positive, since no starting structure put a second hole into the first one's distortion.", "At a charge of −1, it has 4 Cd at 2.16 Å, where Se had 4 Cd at 2.61 to 2.64 Å. At a charge of 0 the defect has the localised hole. 41% of its orbital is on one N, with 22% in all on three Se and 7% on one Cd nearby. The N's 4 bonds to Cd, of 2.16 Å, lengthen by between 0.03 and 0.14 Å.", "These energies put the crystal 7 meV per atom above its competing phases of other formulas, which is within the functional's error, so it is taken as level with them, which narrows the chemical potentials' range or fixes them.", "The following capture's numbers are only for information, and aren't settled, since the carrier is loosely trapped, and in GaN such a one's emission came out 0.8 eV too low. At a charge of 0 the defect can capture an electron from the conduction-band bottom, which frees 1.18 eV. The atoms then move, by 4.0 amu^½ Å in mass-weighted distance, and give 0.48 eV to phonons, so the emission peaks at 0.70 eV. Of that relaxation, 0.15 eV is the correction for the cell's size, mostly for the ions' polarisation beyond it. The motion and its forces are only those within the cell. By the forces that set off that motion, the phonons' mean energy is 29 meV, and so the Huang–Rhys factor is 16. That makes the band 0.28 eV wide at half its height in the cold, and 0.39 eV at 300 K. The two states' parabolas cross 0.26 eV up, which is the classical barrier to capture without light. Any error in HSE06's gap passes into these energies.", "The remaining notes are on the crystal's structure and ground state.", "Another structure of this formula, one from Alexandria in space group Pmn2_1, lies 5 meV per atom below the crystal."]}, "run_times": {"this_property": ["Our DFT code, r²SCAN single point, 2 runs (8 atoms): 6 s (64 k-points) and 13 s (196 k-points) on 4 vCPUs (AMD EPYC).", "Our DFT code, r²SCAN single point with band energies, 3 runs (8 atoms): from 8 s (64 k-points, bands at 7 k-points) to 15 s (64 k-points, bands at 41 k-points) on 4 vCPUs (AMD EPYC), summing to 33 s.", "Our DFT code, HSE06 single point (8 atoms, 100 k-points): 40 s on 16 vCPUs (AMD EPYC).", "Our DFT code, r²SCAN DFPT Γ-point phonons, permittivity and Born charges with their ground state (8 atoms, 128 k-points, 432-point k-mesh for the density and further k-points of its own for the field's response): 83 s on 16 vCPUs (AMD EPYC).", "pydefect, finite-size charge corrections, 17 runs: 2 to 3 s each on 4 vCPUs, summing to 40 s.", "Its runs, timed or not, include those on the perfect crystal, and any on an element, but not those behind its hull of competing phases."]}}